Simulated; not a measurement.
{"formula": "In3GaO6", "space_group": "Ia-3", "property": "shifts of the vibrations at Γ with pressure", "method": {"name": "harmonic modes at Γ, from force constants by perturbation theory in r²SCAN, in cells with 2% less and more volume, with the shape and atoms relaxed", "program": "The DFT code, with our own scripts for the modes and their slopes", "known_error": "In our tests on 14 insulators without moments, half of 62 measured slopes, all under 10 cm⁻¹ per GPa, were met within 0.4, and nine in ten within 1.1."}, "notes": ["A Grüneisen parameter is −d ln ν/d ln V, and a slope is that times the frequency over the bulk modulus, both at zero pressure and 0 K.", "In our tests, two codes' Grüneisen parameters differed by up to 0.15 for lines above 170 cm⁻¹, and mostly by up to 0.4 for those from 90 to 150, and none under 90 was compared. For a line near 90 cm⁻¹ that pressure softens fast, they were −5.9 and −4.4.", "Polar modes are taken at their transverse frequencies.", "The remaining notes are on the crystal's structure and ground state.", "The gap of an oxide of Zn, Cd, In or tetravalent Sn in r²SCAN is often half the real one."], "caution": "The crystal's structure or ground state is in some doubt; see the notes after the results.", "values": {"highest_mode_slope_cm-1_per_GPa": 5.5, "highest_mode_gruneisen_parameter": 1.5, "least_gruneisen_parameter_of_modes_from_50_cm-1": 0.2, "modes": [{"frequency_cm-1": 109, "symmetry": "Tg", "allowed_in": "Raman", "gruneisen_parameter": 0.4, "slope_cm-1_per_GPa": 0.2, "kinetic_energy_and_motion": "In 94%"}, {"frequency_cm-1": 114, "symmetry": "Tu", "allowed_in": "infrared", "gruneisen_parameter": 0.2, "slope_cm-1_per_GPa": 0.1, "kinetic_energy_and_motion": "In 71%, Ga 20%"}, {"frequency_cm-1": 122, "symmetry": "Tg", "allowed_in": "Raman", "gruneisen_parameter": 0.6, "slope_cm-1_per_GPa": 0.4, "kinetic_energy_and_motion": "In 93%"}, {"frequency_cm-1": 126, "symmetry": "Au", "allowed_in": "neither Raman nor infrared", "gruneisen_parameter": 0.5, "slope_cm-1_per_GPa": 0.4, "kinetic_energy_and_motion": "Ga 50%, In 45%"}, {"frequency_cm-1": 129, "symmetry": "Eu", "allowed_in": "neither Raman nor infrared", "gruneisen_parameter": 0.9, "slope_cm-1_per_GPa": 0.7, "kinetic_energy_and_motion": "In 68%, Ga 25%"}, {"frequency_cm-1": 137, "symmetry": "Tu", "allowed_in": "infrared", "gruneisen_parameter": 1.6, "slope_cm-1_per_GPa": 1.2, "kinetic_energy_and_motion": "In 66%, Ga 30%"}, {"frequency_cm-1": 146, "symmetry": "Ag", "allowed_in": "Raman", "gruneisen_parameter": 1.0, "slope_cm-1_per_GPa": 0.8, "kinetic_energy_and_motion": "In 93%"}, {"frequency_cm-1": 148, "symmetry": "Tg", "allowed_in": "Raman", "gruneisen_parameter": 1.6, "slope_cm-1_per_GPa": 1.4, "kinetic_energy_and_motion": "In 91%"}, {"frequency_cm-1": 159, "symmetry": "Tu", "allowed_in": "infrared", "gruneisen_parameter": 1.1, "slope_cm-1_per_GPa": 1.0, "kinetic_energy_and_motion": "In 86%"}, {"frequency_cm-1": 161, "symmetry": "Eg", "allowed_in": "Raman", "gruneisen_parameter": 1.5, "slope_cm-1_per_GPa": 1.4, "kinetic_energy_and_motion": "In 84%, O 16%"}, {"frequency_cm-1": 169, "symmetry": "Tu", "allowed_in": "infrared", "gruneisen_parameter": 1.4, "slope_cm-1_per_GPa": 1.4, "kinetic_energy_and_motion": "In 49%, Ga 47%"}, {"frequency_cm-1": 198, "symmetry": "Tu", "allowed_in": "infrared", "gruneisen_parameter": 1.37, "slope_cm-1_per_GPa": 1.5, "kinetic_energy_and_motion": "Ga 58%, In 35%"}, {"frequency_cm-1": 204, "symmetry": "Tg", "allowed_in": "Raman", "gruneisen_parameter": 1.47, "slope_cm-1_per_GPa": 1.7, "kinetic_energy_and_motion": "In 87%"}, {"frequency_cm-1": 206, "symmetry": "Au", "allowed_in": "neither Raman nor infrared", "gruneisen_parameter": 2.55, "slope_cm-1_per_GPa": 3.0, "kinetic_energy_and_motion": "Ga 46%, In 43%"}, {"frequency_cm-1": 221, "symmetry": "Tg", "allowed_in": "Raman", "gruneisen_parameter": 1.28, "slope_cm-1_per_GPa": 1.6, "kinetic_energy_and_motion": "In 92%"}, {"frequency_cm-1": 230, "symmetry": "Eu", "allowed_in": "neither Raman nor infrared", "gruneisen_parameter": 2.03, "slope_cm-1_per_GPa": 2.6, "kinetic_energy_and_motion": "Ga 65%, In 24%"}, {"frequency_cm-1": 241, "symmetry": "Tu", "allowed_in": "infrared", "gruneisen_parameter": 1.76, "slope_cm-1_per_GPa": 2.4, "kinetic_energy_and_motion": "Ga 64%, In 29%"}, {"frequency_cm-1": 275, "symmetry": "Eg", "allowed_in": "Raman", "gruneisen_parameter": 2.37, "slope_cm-1_per_GPa": 3.7, "kinetic_energy_and_motion": "O 92%"}, {"frequency_cm-1": 281, "symmetry": "Tu", "allowed_in": "infrared", "gruneisen_parameter": 1.37, "slope_cm-1_per_GPa": 2.2, "kinetic_energy_and_motion": "In 55%, Ga 31%"}, {"frequency_cm-1": 281, "symmetry": "Tg", "allowed_in": "Raman", "gruneisen_parameter": 2.65, "slope_cm-1_per_GPa": 4.2, "kinetic_energy_and_motion": "O 93%; stretches Ga–O and In–O"}, {"frequency_cm-1": 307, "symmetry": "Tu", "allowed_in": "infrared", "gruneisen_parameter": 2.5, "slope_cm-1_per_GPa": 4.3, "kinetic_energy_and_motion": "O 76%, Ga 16%; stretches Ga–O and In–O"}, {"frequency_cm-1": 315, "symmetry": "Ag", "allowed_in": "Raman", "gruneisen_parameter": 1.81, "slope_cm-1_per_GPa": 3.2, "kinetic_energy_and_motion": "O 96%; stretches In–O"}, {"frequency_cm-1": 330, "symmetry": "Tu", "allowed_in": "infrared", "gruneisen_parameter": 2.18, "slope_cm-1_per_GPa": 4.1, "kinetic_energy_and_motion": "O 92%; stretches In–O"}, {"frequency_cm-1": 333, "symmetry": "Tg", "allowed_in": "Raman", "gruneisen_parameter": 1.44, "slope_cm-1_per_GPa": 2.7, "kinetic_energy_and_motion": "O 94%; stretches In–O"}, {"frequency_cm-1": 355, "symmetry": "Au", "allowed_in": "neither Raman nor infrared", "gruneisen_parameter": 2.0, "slope_cm-1_per_GPa": 4.0, "kinetic_energy_and_motion": "O 94%; stretches Ga–O and In–O"}, {"frequency_cm-1": 372, "symmetry": "Tg", "allowed_in": "Raman", "gruneisen_parameter": 1.8, "slope_cm-1_per_GPa": 3.8, "kinetic_energy_and_motion": "O 95%; stretches In–O"}, {"frequency_cm-1": 377, "symmetry": "Tu", "allowed_in": "infrared", "gruneisen_parameter": 1.46, "slope_cm-1_per_GPa": 3.1, "kinetic_energy_and_motion": "O 91%; stretches In–O"}, {"frequency_cm-1": 385, "symmetry": "Tu", "allowed_in": "infrared", "gruneisen_parameter": 1.59, "slope_cm-1_per_GPa": 3.5, "kinetic_energy_and_motion": "O 95%; stretches In–O"}, {"frequency_cm-1": 389, "symmetry": "Tu", "allowed_in": "infrared", "gruneisen_parameter": 1.69, "slope_cm-1_per_GPa": 3.7, "kinetic_energy_and_motion": "O 92%; stretches In–O"}, {"frequency_cm-1": 392, "symmetry": "Tg", "allowed_in": "Raman", "gruneisen_parameter": 1.37, "slope_cm-1_per_GPa": 3.0, "kinetic_energy_and_motion": "O 95%; stretches In–O"}, {"frequency_cm-1": 404, "symmetry": "Eu", "allowed_in": "neither Raman nor infrared", "gruneisen_parameter": 1.57, "slope_cm-1_per_GPa": 3.6, "kinetic_energy_and_motion": "O 91%"}, {"frequency_cm-1": 421, "symmetry": "Eg", "allowed_in": "Raman", "gruneisen_parameter": 1.62, "slope_cm-1_per_GPa": 3.9, "kinetic_energy_and_motion": "O 93%; stretches In–O"}, {"frequency_cm-1": 449, "symmetry": "Eu", "allowed_in": "neither Raman nor infrared", "gruneisen_parameter": 1.2, "slope_cm-1_per_GPa": 3.0, "kinetic_energy_and_motion": "O 94%; stretches In–O"}, {"frequency_cm-1": 458, "symmetry": "Tg", "allowed_in": "Raman", "gruneisen_parameter": 1.21, "slope_cm-1_per_GPa": 3.1, "kinetic_energy_and_motion": "O 95%; stretches In–O"}, {"frequency_cm-1": 479, "symmetry": "Au", "allowed_in": "neither Raman nor infrared", "gruneisen_parameter": 1.36, "slope_cm-1_per_GPa": 3.7, "kinetic_energy_and_motion": "O 94%; stretches In–O"}, {"frequency_cm-1": 481, "symmetry": "Tu", "allowed_in": "infrared", "gruneisen_parameter": 1.08, "slope_cm-1_per_GPa": 3.0, "kinetic_energy_and_motion": "O 98%; stretches In–O"}, {"frequency_cm-1": 484, "symmetry": "Tg", "allowed_in": "Raman", "gruneisen_parameter": 1.47, "slope_cm-1_per_GPa": 4.0, "kinetic_energy_and_motion": "O 92%; stretches In–O"}, {"frequency_cm-1": 509, "symmetry": "Ag", "allowed_in": "Raman", "gruneisen_parameter": 1.04, "slope_cm-1_per_GPa": 3.0, "kinetic_energy_and_motion": "O 98%; stretches In–O"}, {"frequency_cm-1": 523, "symmetry": "Tg", "allowed_in": "Raman", "gruneisen_parameter": 1.42, "slope_cm-1_per_GPa": 4.2, "kinetic_energy_and_motion": "O 98%; stretches In–O"}, {"frequency_cm-1": 528, "symmetry": "Tu", "allowed_in": "infrared", "gruneisen_parameter": 1.53, "slope_cm-1_per_GPa": 4.5, "kinetic_energy_and_motion": "O 95%; stretches In–O"}, {"frequency_cm-1": 538, "symmetry": "Tg", "allowed_in": "Raman", "gruneisen_parameter": 1.48, "slope_cm-1_per_GPa": 4.5, "kinetic_energy_and_motion": "O 97%; stretches In–O"}, {"frequency_cm-1": 568, "symmetry": "Au", "allowed_in": "neither Raman nor infrared", "gruneisen_parameter": 1.28, "slope_cm-1_per_GPa": 4.1, "kinetic_energy_and_motion": "O 97%; stretches In–O"}, {"frequency_cm-1": 574, "symmetry": "Tu", "allowed_in": "infrared", "gruneisen_parameter": 1.44, "slope_cm-1_per_GPa": 4.7, "kinetic_energy_and_motion": "O 97%; stretches In–O"}, {"frequency_cm-1": 599, "symmetry": "Eg", "allowed_in": "Raman", "gruneisen_parameter": 1.36, "slope_cm-1_per_GPa": 4.6, "kinetic_energy_and_motion": "O 100%; stretches In–O"}, {"frequency_cm-1": 607, "symmetry": "Tu", "allowed_in": "infrared", "gruneisen_parameter": 1.6, "slope_cm-1_per_GPa": 5.5, "kinetic_energy_and_motion": "O 97%; stretches In–O"}, {"frequency_cm-1": 619, "symmetry": "Ag", "allowed_in": "Raman", "gruneisen_parameter": 1.63, "slope_cm-1_per_GPa": 5.7, "kinetic_energy_and_motion": "O 99%; stretches In–O and Ga–O"}, {"frequency_cm-1": 625, "symmetry": "Eu", "allowed_in": "neither Raman nor infrared", "gruneisen_parameter": 1.49, "slope_cm-1_per_GPa": 5.3, "kinetic_energy_and_motion": "O 97%; stretches In–O"}, {"frequency_cm-1": 643, "symmetry": "Tg", "allowed_in": "Raman", "gruneisen_parameter": 1.5, "slope_cm-1_per_GPa": 5.5, "kinetic_energy_and_motion": "O 97%; stretches In–O"}], "bulk_modulus_GPa": 177}, "structure": {"cell": {"a": 9.935}, "sites": [["In", "24d", 0.2864, 0, 0.25], ["Ga", "8a", 0, 0, 0], ["O", "48e", 0.0868, 0.1331, 0.6291]], "relaxed_in": "r²SCAN", "starting_structure": "an ordered model of a disordered alloy, made by putting other elements into a structure from the Materials Project or the Crystallography Open Database and relaxing it with the learned potential PET-OMat"}, "ground_state": {"method": "r²SCAN", "program": "dft", "energy_above_hull_meV_per_atom": 39, "magnetic_order": "none"}, "notes_on_the_results": {"notes": ["A separate calculation of its harmonic spectrum, by frozen waves, found no imaginary mode at its own wavevectors.", "The remaining notes are on the crystal's structure and ground state.", "Another structure of this formula, one from Alexandria in space group R-3, lies 19 meV per atom below the crystal."]}, "run_times": {"this_property": ["r²SCAN relaxation in a fixed cell, 3 runs (40 atoms, 5×5×5 k-mesh): from 9 s (2 steps) to 18 s (4 steps) on 16 vCPUs (AMD EPYC), summing to 44 s.", "r²SCAN DFPT Γ-point phonons with their ground state, 3 runs (40 atoms, 32 k-points): 1.8 to 1.9 min each on 16 vCPUs (AMD EPYC), summing to 5.5 min.", "Together these used 1.7 vCPU-hours."]}}